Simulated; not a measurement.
{"formula": "Ba2ReO5", "space_group": "Pnma", "property": "a calculation that gave no result", "of": {"calculation": "the phonons' Boltzmann equation", "settings": {"functional": "r2SCAN", "temperature": 300, "grain": 100}}, "method": {"name": "the phonons' Boltzmann equation, for the crystal as relaxed in r²SCAN", "program": "dft"}, "notes": ["The remaining notes are on the crystal's structure and ground state.", "The magnetic orders were compared without spin–orbit coupling, which is strong on Re, and can change which is lowest.", "r²SCAN can choose the wrong magnetic order, or give one to a crystal that really has none."], "caution": "The crystal's structure or ground state is in some doubt; see the notes after the results.", "structure": {"cell": {"a": 7.31, "b": 5.817, "c": 11.452}, "sites": [["Ba", "4c", 0.0315, 0.25, 0.2106], ["Ba", "4c", 0.3313, 0.25, 0.9224], ["Re", "4c", 0.3261, 0.25, 0.5646], ["O", "4a", 0, 0, 0], ["O", "4c", 0.226, 0.25, 0.4123], ["O", "4c", 0.4765, 0.25, 0.69], ["O", "8d", 0.1702, 0.0139, 0.6167]], "relaxed_in": "r²SCAN", "starting_structure": "a measured one from the Crystallography Open Database"}, "ground_state": {"method": "r²SCAN", "program": "dft", "energy_above_hull_meV_per_atom": 0, "magnetic_order": "antiferromagnetic"}, "notes_on_the_results": {"notes": ["The conductivity isn't settled, since in 10 of the 23 pairs of displaced supercells the electrons settled with other magnetic moments than the crystal's at rest.", "The remaining notes are on the crystal's structure and ground state.", "Against the structure on which the magnetic orders were first compared, the lowest one's relaxation strains the crystal by up to 2.0% and shifts atoms by up to 0.07 Å.", "Without a U, the gap in r²SCAN of a compound with moments on an open d shell can be several times too narrow."]}, "run_times": {"this_calculation": ["Drawing of randomly displaced supercells: 2 s on 4 vCPUs (AMD EPYC).", "r²SCAN single point, 48 runs (spin-polarised): from 1.8 min (96 atoms, 12 k-points) to 16 min (160 atoms, 12 k-points) on 16 vCPUs, summing to 4.5 h.", "r²SCAN single point, 2 runs (160 atoms, 30 k-points, spin-polarised): 7.5 to 13 min each on 32 vCPUs (AMD EPYC).", "Together these used 82 vCPU-hours."]}}